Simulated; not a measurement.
{"formula": "LiSrAmTeO6", "space_group": "Pc", "property": "relaxed structure and formation energy", "method": {"name": "r²SCAN", "program": "dft", "known_error": "On compounds of Pa to Cm in our tests, with or without rVV10, it missed over 50 measured formation enthalpies by 0.07 to 0.08 eV per atom and 147 volumes by 2.2% on average."}, "notes": ["DFT took every step of the relaxation. No distortion of lower symmetry was looked for, except any that an order of spins or orbitals brings, so the crystal may be unstable against one.", "The values with spin–orbit coupling rest on a further run, with no atom moved and the spins started along c. All the others leave it out. With Pa to Cm we haven't tested the coupling's effect on the formation energy against measurement, and it can differ much between functionals and between programs.", "The hull is built from a list of measured and predicted phases of these elements, in the same method. Most of those were relaxed by a learned potential and then loosely by DFT, which in a few left the potential's cell as it was.", "In our tests the cohesive energies of Th to Cm missed by up to 1 eV per atom.", "The density takes Am's mass number as 243.", "A label such as O1 counts that element's sites, in the structure's order.", "Our list of phases has no other structure of this formula, so none was compared.", "Nearly all the compounds of Am from which the hull is built are copies of like elements' compounds, so a missing competing phase is likelier than usual.", "A partly filled 5f shell has several states in r²SCAN, and a calculation can end in one that is up to 0.1 eV per atom above the lowest, with another gap and another ranking of the magnetic orders. In our tests against measurement, r²SCAN bound trivalent americium too weakly, by about 0.8 eV for each Am atom, and tetravalent by 0.4. So it can make americium divalent where it really isn't.", "The moments on americium are the spins alone, without the orbital moment. In trivalent americium, the usual kind, the orbital moment cancels the spin, so americium may really have no moment.", "Americium has no stable isotope, so this crystal is radioactive.", "Its two gaps alone don't show whether spin–orbit coupling has inverted the bands.", "With spin–orbit coupling a gap in r²SCAN is usually too narrow, unless the bands are inverted, so it needn't be nearer the real one than the gap without.", "r²SCAN can choose the wrong magnetic order, or give one to a crystal that really has none."], "values": {"formation_energy_eV_per_atom": -2.383, "energy_above_hull_meV_per_atom": 19, "cohesive_energy_eV_per_atom": 4.88, "band_gap_eV": 0.54, "gap_is_direct": false, "least_direct_gap_eV": 0.66, "density_g_per_cm3": 7.5, "volume_Å3_per_atom": 12.43, "magnetic_order": "ferromagnetic", "kind_of_order_is_decided_in_this_method": true, "net_moment_μB_per_formula_unit": 6.0, "formation_energy_with_spin_orbit_eV_per_atom": -2.388, "band_gap_with_spin_orbit_eV": 0.37, "dimensions_of_bonding": 3, "is_polar": true, "nearest_neighbours_Å": {"Te–O": 1.92, "Li–O": 2.09, "Am–O": 2.36, "Sr–O": 2.49}, "neighbours": {"Li": "6 O at 2.09 to 2.17 Å [LiO₆ octahedron, angles 86 to 94°]", "Sr": "10 O at 2.49 to 3.17 Å [2 more O at 3.30 to 3.31 Å]", "Am": "8 O at 2.36 to 2.79 Å [2 more O at 3.26 Å]", "Te": "6 O (1 at 1.92 and 5 at 1.93 Å) [TeO₆ octahedron, angles 86 to 95°]", "O1 and O5": "1 Te at 1.93 Å, 1 Li at 2.13 to 2.15 Å, 1 Am at 2.40 to 2.41 Å and 2 Sr at 2.71 to 2.83 Å", "O2 and O6": "1 Te at 1.93 Å, 1 Li at 2.17 Å, 1 Sr at 2.49 to 2.50 Å and 2 Am at 2.60 to 2.79 Å", "O3 and O4": "1 Te at 1.92 to 1.93 Å, 1 Li at 2.09 to 2.12 Å, 1 Am at 2.36 to 2.45 Å and 2 Sr (1 at 2.52 to 2.58 and 1 at 3.08 to 3.17 Å)"}, "shortest_distances_of_other_pairs_Å": {"Li–Am": 3.24, "Li–Sr": 3.27, "Sr–Te": 3.28, "Sr–Am": 3.87}, "lowest_mixture_of_other_formulas": [{"formula": "Li3Am3Te2O12", "space_group": "Ia-3d", "share_of_atoms": 0.667, "formation_energy_eV_per_atom": -2.325, "structure_is_by_analogy": true}, {"formula": "Sr3TeO6", "space_group": "P-1", "share_of_atoms": 0.333, "formation_energy_eV_per_atom": -2.558, "structure_is_from": "the Materials Project"}], "energy_above_that_mixture_meV_per_atom": 19}, "structure": {"cell": {"a": 5.57, "b": 5.661, "c": 9.633, "beta": 125.04}, "sites": [["Li", "2a", 0, 0.2424, 0], ["Sr", "2a", 0.2446, 0.2176, 0.7507], ["Am", "2a", 0.7561, 0.2983, 0.2538], ["Te", "2a", 0.4996, 0.2455, 0.5], ["O", "2a", 0.1714, 0.0642, 0.4582], ["O", "2a", 0.2713, 0.4777, 0.9677], ["O", "2a", 0.3455, 0.23, 0.2619], ["O", "2a", 0.6827, 0.2737, 0.7394], ["O", "2a", 0.7196, 0.0413, 0.0424], ["O", "2a", 0.8047, 0.4422, 0.5251]], "relaxed_in": "r²SCAN", "before_relaxation": {"source": "a guess, made by putting other elements into another crystal's structure, with its cell estimated from like compounds, by learned potentials and a fit to DFT's volumes", "space_group": "Pc", "cell": {"a": 5.561, "b": 5.722, "c": 9.524, "beta": 125.37}, "sites": [["Li", "2a", 0, 0.2404, 0], ["Sr", "2a", 0.2428, 0.2156, 0.7516], ["Am", "2a", 0.759, 0.3059, 0.2552], ["Te", "2a", 0.4967, 0.2438, 0.4995], ["O", "2a", 0.1661, 0.0631, 0.4536], ["O", "2a", 0.2576, 0.4863, 0.9612], ["O", "2a", 0.3505, 0.2254, 0.26], ["O", "2a", 0.6776, 0.2788, 0.7408], ["O", "2a", 0.7205, 0.0395, 0.0474], ["O", "2a", 0.7997, 0.4446, 0.5268]]}}, "notes_on_the_results": {"notes": ["Through its 6 O, Li shares faces with 2 Sr and 1 Am, edges with 2 Sr and 2 Am, and corners with 1 Am and 6 Te. Through its 10 O, Sr shares faces with 2 Li, 1 Am and 2 Te, edges with 2 Li, 4 Am and 2 Te, and corners with 8 Sr and 1 Am. Through its 8 O, Am shares faces with 1 Li, 1 Sr and 1 Te, edges with 2 Li, 4 Sr and 2 Te, and corners with 1 Li, 1 Sr, 4 Am and 1 Te. Through its 6 O, Te shares faces with 2 Sr and 1 Am, edges with 2 Sr and 2 Am, and corners with 6 Li and 1 Am.", "The formation energy is relative to bcc Li, fcc Sr (ferromagnetic in r²SCAN, unlike the real metal; the moments lower that metal by about 8 meV per Sr atom), distorted double hcp Am (antiferromagnetic in r²SCAN, unlike the real metal), trigonal Te and O₂ molecules.", "The relaxed crystal is itself among the listed phases, one built by analogy with a form of LiSrEuTeO₆.", "The band gap is indirect, from Γ to the zone-boundary point k = (0, 0.5, 0). Both edges of the gap belong to the majority spin. The least direct gap within one spin lies at a point near k = (0, 0.38, 0). r²SCAN puts the filled 5f levels of americium too high and the empty ones too low, so the real gap may be much wider than r²SCAN's, as it was by 1.5 to 2 eV in our tests of three dioxides. Here k is in the reciprocal axes of the conventional cell."]}, "run_times": {"relaxation_and_ground_state": ["r²SCAN single point (20 atoms, 36 k-points, spin-polarised): 2.5 min on 4 vCPUs (Intel Xeon).", "r²SCAN single point, 19 runs (spin-polarised): from 19 s (40 atoms, 32 k-points, light settings) to 20 min (80 atoms, 48 k-points) on 16 vCPUs (Intel Xeon), summing to 38 min.", "r²SCAN relaxation (20 atoms, 72 k-points, spin-polarised, 10 steps): 3.5 min on 16 vCPUs (AMD EPYC).", "r²SCAN single point with band energies, 3 runs (20 atoms, spin-polarised): from 45 s (60 k-points, bands at 18 k-points) to 6.0 min (192 k-points, bands at 164 k-points) on 16 vCPUs (Intel Xeon), summing to 8.5 min.", "r²SCAN+SOC single point with band energies, 2 runs (20 atoms, 60 k-points): 8.3 min (bands at 18 k-points) and 20 min (with a search for the band edges over many further k-points) on 16 vCPUs (Intel Xeon).", "Together these used 21 vCPU-hours."]}}